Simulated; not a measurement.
{"formula": "Cs2SrCrI6", "space_group": "C2/m", "property": "refractive index and optical absorption", "method": {"name": "r²SCAN+U+rVV10 by independent particles, moved to HSE06's gap, without excitons, local fields, phonons or spin–orbit coupling", "program": "dft", "known_error": "We have no test on magnets, and in our tests on 54 other crystals with direct gaps over 1.2 eV, it missed the refractive index measured below the gap by 3% on average."}, "notes": ["The onsets share the error of HSE06's gap. In our tests on 44 magnetic insulators of 3d metals, HSE06 missed the measured gap, mostly an edge of absorption, by 0.7 eV on average, and was usually too wide.", "Coordinates of k are in the reciprocal axes of the conventional cell.", "The remaining notes are on the crystal's structure and ground state.", "In our tests on five chlorides and bromides, the gap in r²SCAN with a U was up to 1.5 eV too narrow.", "r²SCAN+U+rVV10 can choose the wrong magnetic order, or give one to a crystal that really has none.", "With a U, an order of the d orbitals can distort a crystal far more than it really does."], "caution": "Some of these results are doubtful; see the notes after them.", "values": {"refractive_index_at_long_wavelengths": 1.86, "electronic_permittivity": 3.47, "refractive_index_at_589_nm": 1.92, "refractive_index_at_589_nm_by_polarisation": {"at 45° from c": 1.88, "along b": 1.93, "at 38° from a": 1.96}, "birefringence_at_long_wavelengths": 0.051, "birefringence_at_589_nm": 0.073, "abbe_number": null, "onset_of_direct_absorption_at_1_per_μm_eV": 2.57, "onset_above_band_gap_eV": 0.1, "onset_of_direct_absorption_at_10_per_μm_eV": 5.11, "direct_absorption_at_589_nm_per_μm": 0, "efficiency_of_an_ideal_solar_cell_0.5_μm_thick_by_direct_absorption_percent": 5.9}, "structure": {"cell": {"a": 14.343, "b": 8.11, "c": 7.676, "beta": 97.41}, "sites": [["Cs", "4i", 0.3275, 0, 0.2676], ["Sr", "2a", 0, 0, 0], ["Cr", "2c", 0, 0, 0.5], ["I", "4i", 0.1834, 0, 0.8025], ["I", "8j", 0.0827, 0.2454, 0.3147]], "relaxed_in": "r²SCAN+U+rVV10 (U = 1 eV on Cr)", "starting_structure": "a calculated one from the Alexandria database"}, "ground_state": {"method": "r²SCAN+U+rVV10", "program": "dft", "energy_above_hull_meV_per_atom": 26, "magnetic_order": "ferromagnetic", "kind_of_order_is_decided_in_this_method": false}, "notes_on_the_results": {"notes": ["Every transition is moved up by 1.31 eV, which makes the least direct gap 2.57 eV, as in HSE06. The band gap in HSE06 is 2.48 eV, and without phonons nothing is absorbed between the two.", "The transition across r²SCAN+U+rVV10's least direct gap, at a point near k = (0, 0.4, 0.5), is weak: its Kane energy 2|p|²/m is 0.09 eV, as a mean over polarisations. No transition at that point up to 3.0 eV higher has a mean Kane energy of 1 eV.", "Some polarisation reaches 1 per μm at 2.57 eV, but from 2.95 to 3.51 eV none does, and only at 4.84 eV do they all. The first polarisation lies at 6° from a and the last nearly perpendicular to the bc plane, 16° apart. In between, the strongest absorption falls back to 0.00 per μm, at 3.22 eV.", "Up to 10 eV, the mean ε₂, smoothed by 0.1 eV, has peaks of 0.83 at 3.9 eV and 5.4 at 8.5 eV.", "The mean index rises by 0.1073 from 656 to 486 nm, for an Abbe number of 8.6, which doesn't count, since the crystal absorbs at or near those wavelengths.", "Sunlight (AM1.5G) offers 6.5 mA/cm² above the band gap of 2.48 eV, of which a film 500 nm thick on a mirror, with no reflection at its front, absorbs 3.0 by direct transitions. With only the radiative loss of a perfect absorber with that gap, a film's efficiency would be 5.9%. That is as uncertain as the absorption near the edge.", "The shift exceeds the gap that it corrects, so the strength of the absorption near the edge is uncertain. Where that absorption is strong, the index is uncertain too, even at long wavelengths. In a magnet one shift for all transitions is crude, and those within an ion's own shell, which colour many such crystals, are missing. If p, d or f levels of I form a band edge, spin–orbit coupling mixes them, which can brighten a weak or forbidden transition, though not one that parity forbids, and can shrink the spread between polarisations.", "A weaker band lies below the main absorption, and the onset at 1 per μm may be either's.", "The remaining notes are on the crystal's structure and ground state.", "The crystal's relaxation moved far from the starting structure.", "The crystal's relaxation began in space group P-3m1 with 10 atoms in the primitive cell, and didn't keep that symmetry.", "The magnetic order is undecided, since the lowest states are too close to rank with confidence."]}, "run_times": {"this_property": ["HSE06 single point with band energies (10 atoms, 18 k-points, bands at 6 k-points, spin-polarised): 73 s on 16 vCPUs (Intel Xeon).", "r²SCAN+U+rVV10 single point with independent-particle optics (10 atoms, 96 k-points, 48-point k-mesh for the optics, 157 bands, k·p interpolation between the k-points, spin-polarised): 78 s on 16 vCPUs (Intel Xeon).", "r²SCAN+U+rVV10 single point with independent-particle optics (10 atoms, 96 k-points, 1 k-point for the optics, 29 empty bands, spin-polarised): 81 s on 16 vCPUs (Intel Xeon).", "Together these used 62 vCPU-minutes."]}}